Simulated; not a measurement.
{"formula": "Li2ZrF6", "space_group": "P-31m", "property": "the optical frequencies, with the atoms that move in each", "method": {"name": "lattice dynamics at Γ, starting from the crystal as relaxed in RPBE", "program": "our DFT code", "run_in": "RPBE", "as_run": ["Our DFT code calculated the vibrations at Γ by perturbation theory in RPBE, for the relaxed crystal."], "in_general": "The harmonic frequencies at the zone centre of the primitive cell are calculated in the ground state's own method and magnetic order, for a metal or an insulator. They leave out the longitudinal shift, anharmonicity and the rest of the zone, so they can't show that a crystal is stable. Against 15 or more crystals' measurements, r²SCAN's and HSE06's highest frequency was typically 2 or 3% off, more if soft. Our DFT code gives the force constants, or VASP the forces on displaced atoms, from which our own scripts take them. The scripts impose the crystal's symmetry and the acoustic sum rule, and find the modes."}, "notes": ["Our DFT code calculated the vibrations at Γ by perturbation theory in RPBE, for the relaxed crystal."], "values": {"lowest_optical_vibration_at_Γ_in_cm⁻¹": 147, "highest_vibration_at_Γ_without_the_longitudinal_shift_in_cm⁻¹": 538}, "structure": {"cell": {"a": 5.18, "c": 4.779}, "sites": [["Li", "2c", "1/3", "2/3", 0], ["Zr", "1b", 0, 0, 0.5], ["F", "6k", 0.3201, 0, 0.2477]], "relaxed_in": "RPBE", "starting_structure": "a measured one from the Crystallography Open Database"}, "notes_on_the_results": {"notes": ["Optical vibrations at Γ in cm⁻¹, each with the element that has the largest share of its kinetic energy: 147 (59% Li), 157 (×2, 100% F), 167 (58% F), 177 (×2, 65% F), 189 (59% F), 195 (×2, 59% F), 226 (×2, 98% F), 234 (61% Li), 235 (×2, 57% F), 236 (100% F), 290 (100% F), 290 (×2, 82% Li), 407 (×2, 67% F), 441 (×2, 84% F), 454 (54% F), 538 (100% F). In a polar crystal these are the transverse frequencies.", "Each element's frequency in cm⁻¹, if one of its atoms moved in every primitive cell, all in step, with the other atoms held, as a root mean square over sites and directions: Li 256, Zr 250 and F 287. The root mean square of all the frequencies at Γ, with the three acoustic ones as zero, is 277 cm⁻¹."]}, "run_times": {"this_calculation": ["Our DFT code, RPBE DFPT Γ-point phonons with their ground state (9 atoms, 96 k-points): 10 s on 4 vCPUs (AMD EPYC)."]}}